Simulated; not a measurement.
{"formula": "NaInTe", "space_group": "Cmcm", "property": "orbital make-up of the electronic states", "method": {"name": "r²SCAN+rVV10, with Löwdin's projections of the states", "program": "our DFT code", "known_error": "In our tests on 61 crystals, our DFT code and VASP agreed within 0.05 eV on a centre and 1 point on a share nine times in ten, but another choice of orbitals often changes a share by 10 to 60% of itself, and typically moves a centre by 0.1 eV, or by 0.3 for an early metal's d and 0.7 for a metal's p."}, "notes": ["Our DFT code projects the states on free atoms' orbitals, made orthogonal by Löwdin's method, and our own script averages over energy, so counts and shares are approximate.", "A shell's centre is the mean energy of the middle 80% of its filled states, over all its element's atoms, and its marks are the means around their 10% and 90% points. Its count includes its share of the bonds, so a formally empty shell has one too.", "Energies are from the valence-band top, and states are counted down to −17 eV. A shell may have gaps between its marks, so its centre is a mean and needn't be a level. Weight in a distant band can pull a mark far out, and the centre too.", "The shares of the highest filled and the lowest empty state are means over any states that are degenerate with them. Those within 0.3 eV can differ, since a flatter band nearby can outweigh that state.", "The rest of the states lies in shells that aren't named, such as most elements' outer s, or in no orbital, as between the atoms. Most metals' empty p shells aren't projected on, so their neighbours' counts and shares take in part of that weight.", "These states are calculated without spin–orbit coupling, which would split In 5p and Te 5p."], "caution": "The crystal's structure or ground state is in some doubt; see the notes after the results.", "structure": {"cell": {"a": 4.196, "b": 17.653, "c": 5.079}, "sites": [["Na", "4c", 0, 0.1717, 0.25], ["In", "4c", 0, 0.966, 0.25], ["Te", "4c", 0, 0.3512, 0.25]], "relaxed_in": "r²SCAN+rVV10", "starting_structure": "a calculated one from the Alexandria database"}, "values": {"filled_shells": {"In 5s": {"electrons_per_atom": 1.2, "centre_eV": -6.12, "lower_mark_eV": -9.0, "upper_mark_eV": -2.5}, "In 5p": {"electrons_per_atom": 1.9, "centre_eV": null, "lower_mark_eV": null, "upper_mark_eV": -1.3}, "Te 5s": {"electrons_per_atom": 1.7, "centre_eV": -11.67, "lower_mark_eV": -12.1, "upper_mark_eV": -9.5}, "Te 5p": {"electrons_per_atom": 4.8, "centre_eV": -2.98, "lower_mark_eV": -5.0, "upper_mark_eV": -1.9}}, "shares_within_0.3_eV_of_the_valence_band_top_percent": {"In 5p": 60, "Te 5p": 35, "In 5s": 3, "the rest": 3}, "shares_within_0.3_eV_of_the_conduction_band_bottom_percent": {"In 5s": 39, "In 5p": 30, "Te 5p": 9, "Te 5s": 4, "the rest": 18}, "shares_of_the_highest_filled_state_percent": {"In 5p": 60, "Te 5p": 38, "the rest": 2}, "shares_of_the_lowest_empty_state_percent": {"In 5s": 38, "In 5p": 34, "Te 5s": 4, "Te 5p": 1, "the rest": 23}}, "ground_state": {"method": "r²SCAN+rVV10", "program": "our DFT code", "energy_above_hull_meV_per_atom": 7, "magnetic_order": "none"}, "notes_on_the_results": {"notes": ["Part of In 5p lies far down, among the s bands, which pull its lower mark down to −9.9 eV, and can pull its centre too, which comes out at −3.79 eV, so neither is given as a value.", "The remaining notes are on the crystal's structure and ground state.", "The crystal's relaxation began in space group P2_1/m with 6 atoms in the primitive cell, and ended within 0.03 Å of the higher symmetry of space group Cmcm.", "In r²SCAN+rVV10, a gap as narrow as this crystal's is often half the real one, or less."]}, "run_times": {"this_property": ["Our DFT code, r²SCAN+rVV10 single point with density of states (6 atoms, 168 k-points, 1,078-point k-mesh for the density of states): 16 s on 16 vCPUs (AMD EPYC)."]}}